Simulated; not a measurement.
{"material": "amorphous Si₀.₆Zr₀.₄O₂ on Si", "family": "amorphous insulators on silicon, germanium and other cubic channels", "design": {"channel": "Si", "host": "Si", "guest": "Zr", "share": 0.4, "nitrogen": 0}, "what": "one periodic stack of amorphous Si₀.₆Zr₀.₄O₂ and Si(001), with two interfaces", "formula": "Zr16O96Si112", "method": "A stack is periodic, with two abrupt interfaces on Si(001), and has no native oxide, interlayer, hydrogen or fixed charge. The insulator has just enough extra anions to take the electrons of the faces' cut bonds. The insulator was melted and quenched between the faces by the learned potential PET-MAD, with every mass set to 25 u, under restraints that keep the channel whole, its back bonds free of anions, the anions apart and the film unpolarised. Then r²SCAN relaxed it for up to about eight steps at one k-point, with the channel's inner planes held, and lined up the two sides by the potentials at their atoms. The insulator's edges are medians over 6 cells of the glass alone, which PET-MAD quenched and r²SCAN relaxed. They are from PBE0 with 1/ε∞ of exact exchange, in one snapshot of PET-MAD's zero-point and 300 K vibrations. The channel's edges are HSE06's at r²SCAN's lattice, with the valence edge raised as spin–orbit coupling raises r²SCAN's. The code is our DFT code, but for the channel's lattice and spin–orbit shift and the glass's ε∞, which are VASP's.", "check_against_measurements": {"summary": "This method failed its check, against internal photoemission from one group on 12 channels and photoemission from seven groups on silicon. Between channels, a change in the insulator's conduction edge over the channel's valence edge was 0.68 eV off (root mean square), where 0.5 was allowed and predicting no change gives 0.70. A change of insulator was 0.69 eV off for electrons, against 0.64, and 0.87 for holes, against 0.92. Without silica, both were about twice as far off as predicting no change. Against internal photoemission, the conduction edges of insulators other than silica lay 0.5 eV too low on silicon, on average, and 0.5 eV too high on germanium. Barriers for holes were 0.7 eV too high on average, and Al₂O₃'s and HfO₂'s on silicon 0.9 to 2.3 eV too high. Nine of the alloy channels weren't compared, SiGe among them. The channel's gap, which the barrier for electrons subtracts, is unchecked, as are the density, the permittivity and the bonds.", "properties": {}}, "caveats": ["The potential feels no long-range field, and it sets where the ions near the interface end up, and so the interface's dipole. Melting eight pairs again in r²SCAN moved their mean barriers by up to 0.7 eV, and the standard errors leave that out.", "A stack has a gap if r²SCAN gives it over 0.3 eV at its one k-point. The others are averaged in, and the mean is unsound if they are the majority.", "By our own rule, a cell is partly crystallised if its cations' strongest Bragg peak is over half a perfect crystal's. Glassy ones have 0.15 to 0.4 of it, and some lie between.", "The hybrid's gaps of these glasses can miss those of real films by about 2 eV either way. Silica's is 9.9 eV against a measured 8.9 (Afanas'ev and Stesmans, 2000)."], "against_photoemission": "This very pair wasn't compared. In the check's Si₀.₆Hf₀.₄O₂ on Si, the insulator's conduction edge over the channel's valence edge is 0.28 eV above one group's measured value, and the barrier for holes is 1.22 eV above one group's measured value. In the check's SiO₂ on Si, the insulator's conduction edge over the channel's valence edge is 0.11 eV below the median of 3 series of measurements (whose values span 0.2 eV), and the barrier for holes is 1.13 eV above the median of 5 series of measurements (whose values span 0.5 eV). This design may miss by another amount.", "this_stack": {"electron_barrier_ev": 1.776, "hole_barrier_ev": 4.855, "r2scan_gap_at_one_k_point_ev": 1.254}, "mean_of_all_stacks": {"electron_barrier_ev": 2.07, "hole_barrier_ev": 4.562, "percent_with_a_gap": 100.0}, "partly_crystallised": false, "strongest_bragg_peak_of_the_cations": 0.255, "mean_atom_of_the_channel_faces": {"bonds_to_insulator_anions": 2.0, "bonds_to_insulator_cations": 0.0, "bonds_along_the_face": 0.0, "share_with_under_four_bonds": 0.0}, "largest_force_left_ev_angstrom": 0.101, "quench_ps": 13.8, "structure_from_learned_potential": {"lattice_angstrom": [[10.88, 0.0, 0.0], [0.0, 10.88, 0.0], [0.0, 0.0, 32.287]], "sites_fractional": [["Si", 0.0242, 0.0106, 0.4227], ["Si", 0.2278, 0.22, 0.422], ["Si", 0.037, 0.51, 0.4174], ["Si", 0.2442, 0.7221, 0.4212], ["Si", 0.521, 0.017, 0.4253], ["Si", 0.7298, 0.2235, 0.4278], ["Si", 0.5222, 0.51, 0.4179], ["Si", 0.7215, 0.7241, 0.4186], ["Si", 0.1317, 0.364, 0.377], ["Si", 0.3794, 0.1215, 0.3815], ["Si", 0.1345, 0.8726, 0.381], ["Si", 0.3809, 0.6195, 0.3773], ["Si", 0.6319, 0.3642, 0.3804], ["Si", 0.8744, 0.1194, 0.3835], ["Si", 0.6228, 0.8762, 0.3797], ["Si", 0.8773, 0.6185, 0.3814], ["Si", 0.9948, 0.2455, 0.338], ["Si", 0.254, 0.9994, 0.3379], ["Si", 0.0006, 0.7499, 0.3389], ["Si", 0.2516, 0.497, 0.3362], ["Si", 0.499, 0.2491, 0.338], ["Si", 0.7509, 0.9999, 0.3382], ["Si", 0.4998, 0.7523, 0.3367], ["Si", 0.7523, 0.4964, 0.338], ["Si", 0.125, 0.125, 0.2948], ["Si", 0.375, 0.375, 0.2948], ["Si", 0.125, 0.625, 0.2948], ["Si", 0.375, 0.875, 0.2948], ["Si", 0.625, 0.125, 0.2948], ["Si", 0.875, 0.375, 0.2948], ["Si", 0.625, 0.625, 0.2948], ["Si", 0.875, 0.875, 0.2948], ["Si", 0.0, 0.0, 0.2527], ["Si", 0.25, 0.25, 0.2527], ["Si", 0.0, 0.5, 0.2527], ["Si", 0.25, 0.75, 0.2527], ["Si", 0.5, 0.0, 0.2527], ["Si", 0.75, 0.25, 0.2527], ["Si", 0.5, 0.5, 0.2527], ["Si", 0.75, 0.75, 0.2527], ["Si", 0.125, 0.375, 0.2106], ["Si", 0.375, 0.125, 0.2106], ["Si", 0.125, 0.875, 0.2106], ["Si", 0.375, 0.625, 0.2106], ["Si", 0.625, 0.375, 0.2106], ["Si", 0.875, 0.125, 0.2106], ["Si", 0.625, 0.875, 0.2106], ["Si", 0.875, 0.625, 0.2106], ["Si", 0.0, 0.25, 0.1685], ["Si", 0.25, 0.0, 0.1685], ["Si", 0.0, 0.75, 0.1685], ["Si", 0.25, 0.5, 0.1685], ["Si", 0.5, 0.25, 0.1685], ["Si", 0.75, 0.0, 0.1685], ["Si", 0.5, 0.75, 0.1685], ["Si", 0.75, 0.5, 0.1685], ["Si", 0.125, 0.125, 0.1264], ["Si", 0.375, 0.375, 0.1264], ["Si", 0.125, 0.625, 0.1264], ["Si", 0.375, 0.875, 0.1264], ["Si", 0.625, 0.125, 0.1264], ["Si", 0.875, 0.375, 0.1264], ["Si", 0.625, 0.625, 0.1264], ["Si", 0.875, 0.875, 0.1264], ["Si", 0.003, 0.0015, 0.0836], ["Si", 0.2447, 0.2515, 0.0833], ["Si", 0.9992, 0.4999, 0.0815], ["Si", 0.2473, 0.7529, 0.0831], ["Si", 0.4964, 0.9999, 0.0832], ["Si", 0.7534, 0.2479, 0.0846], ["Si", 0.4997, 0.4998, 0.0878], ["Si", 0.751, 0.7457, 0.0825], ["Si", 0.1286, 0.3814, 0.038], ["Si", 0.3565, 0.1131, 0.0417], ["Si", 0.1237, 0.8773, 0.0388], ["Si", 0.3781, 0.6216, 0.0461], ["Si", 0.6165, 0.3688, 0.0474], ["Si", 0.8843, 0.1343, 0.0412], ["Si", 0.6257, 0.8779, 0.0417], ["Si", 0.8664, 0.6101, 0.0366], ["Si", 0.0183, 0.247, 0.9941], ["Si", 0.2156, 0.0235, 0.9899], ["Si", 0.9739, 0.767, 0.0013], ["Si", 0.2891, 0.4807, 0.9994], ["Si", 0.4747, 0.2567, 0.0087], ["Si", 0.7793, 0.9837, 0.0041], ["Si", 0.5173, 0.7269, 0.0045], ["Si", 0.6999, 0.4999, 0.9977], ["O", 0.291, 0.7305, 0.4697], ["O", 0.6804, 0.2251, 0.9084], ["Si", 0.4055, 0.539, 0.8251], ["Zr", 0.9576, 0.5196, 0.6443], ["O", 0.9152, 0.7574, 0.5594], ["O", 0.7137, 0.8406, 0.5998], ["O", 0.5439, 0.9816, 0.5546], ["O", 0.9102, 0.4371, 0.5274], ["Zr", 0.1483, 0.8411, 0.6319], ["O", 0.2738, 0.5513, 0.9555], ["O", 0.6171, 0.4411, 0.6877], ["O", 0.6642, 0.4449, 0.8759], ["O", 0.184, 0.7473, 0.8968], ["O", 0.3851, 0.0488, 0.7671], ["O", 0.6885, 0.4826, 0.5054], ["O", 0.7526, 0.2778, 0.552], ["O", 0.6312, 0.8045, 0.8784], ["O", 0.1933, 0.9975, 0.5178], ["O", 0.9182, 0.1986, 0.7946], ["O", 0.3968, 0.1449, 0.5275], ["Si", 0.6787, 0.4888, 0.8292], ["O", 0.1148, 0.1356, 0.9826], ["Si", 0.8473, 0.7723, 0.6025], ["O", 0.3366, 0.4062, 0.8281], ["Si", 0.618, 0.3612, 0.9134], ["O", 0.9717, 0.4317, 0.7782], ["O", 0.5262, 0.327, 0.7505], ["O", 0.7849, 0.287, 0.4702], ["O", 0.2563, 0.8682, 0.8235], ["O", 0.4762, 0.4556, 0.4627], ["O", 0.835, 0.9186, 0.6964], ["O", 0.5559, 0.0125, 0.9158], ["Zr", 0.6642, 0.2248, 0.7643], ["Zr", 0.2491, 0.0093, 0.7286], ["O", 0.9679, 0.962, 0.7727], ["O", 0.6209, 0.625, 0.9913], ["O", 0.0472, 0.9251, 0.902], ["O", 0.9855, 0.1083, 0.5643], ["O", 0.8419, 0.9553, 0.8587], ["O", 0.8732, 0.8741, 0.9908], ["O", 0.4011, 0.855, 0.8877], ["O", 0.4494, 0.9564, 0.465], ["O", 0.0831, 0.5044, 0.7022], ["O", 0.3208, 0.7884, 0.5512], ["Zr", 0.3009, 0.6334, 0.5225], ["Si", 0.3618, 0.1954, 0.6495], ["O", 0.1215, 0.1205, 0.4339], ["O", 0.6209, 0.0516, 0.7668], ["Si", 0.0414, 0.7712, 0.9087], ["O", 0.3339, 0.6414, 0.7969], ["O", 0.3064, 0.392, 0.5357], ["Si", 0.9373, 0.972, 0.6656], ["O", 0.5467, 0.5149, 0.8083], ["O", 0.759, 0.259, 0.7151], ["Zr", 0.32, 0.2969, 0.8772], ["Zr", 0.8756, 0.8291, 0.7482], ["O", 0.1346, 0.1234, 0.7595], ["Si", 0.5026, 0.98, 0.7876], ["O", 0.0809, 0.9425, 0.6822], ["O", 0.3226, 0.0753, 0.6764], ["Zr", 0.8878, 0.8252, 0.5002], ["O", 0.4204, 0.2939, 0.681], ["Si", 0.9059, 0.3407, 0.8117], ["O", 0.53, 0.9986, 0.8369], ["O", 0.9165, 0.1092, 0.6497], ["O", 0.1373, 0.6191, 0.4224], ["O", 0.9671, 0.6595, 0.4883], ["Si", 0.9617, 0.0204, 0.8742], ["Si", 0.6885, 0.9547, 0.5685], ["O", 0.9699, 0.3167, 0.9509], ["Si", 0.4833, 0.4004, 0.7077], ["O", 0.3818, 0.3634, 0.9907], ["O", 0.7719, 0.945, 0.5285], ["Si", 0.1284, 0.0706, 0.5563], ["O", 0.1787, 0.2136, 0.5459], ["O", 0.4686, 0.1801, 0.6141], ["Zr", 0.1948, 0.3845, 0.5878], ["Si", 0.7841, 0.3699, 0.5129], ["O", 0.9562, 0.6622, 0.7471], ["Si", 0.9729, 0.5196, 0.7372], ["O", 0.6183, 0.6199, 0.4286], ["O", 0.7521, 0.8182, 0.7889], ["O", 0.4724, 0.8338, 0.783], ["O", 0.1295, 0.5456, 0.5362], ["O", 0.0656, 0.0562, 0.8381], ["O", 0.0842, 0.6573, 0.6386], ["Si", 0.3268, 0.79, 0.7878], ["O", 0.8071, 0.3594, 0.6406], ["O", 0.0256, 0.7263, 0.9559], ["Zr", 0.7836, 0.7737, 0.8479], ["O", 0.6793, 0.4245, 0.9544], ["O", 0.9503, 0.1456, 0.8998], ["Si", 0.0248, 0.0874, 0.7899], ["O", 0.2871, 0.7663, 0.6605], ["O", 0.2437, 0.2539, 0.6266], ["O", 0.7747, 0.5959, 0.8263], ["O", 0.7545, 0.7838, 0.4623], ["O", 0.9428, 0.8704, 0.627], ["O", 0.2566, 0.9767, 0.9452], ["Zr", 0.371, 0.9462, 0.5203], ["Si", 0.5346, 0.9161, 0.8789], ["Zr", 0.5612, 0.1829, 0.5632], ["O", 0.2785, 0.2642, 0.4672], ["O", 0.0351, 0.4468, 0.4634], ["O", 0.3896, 0.5151, 0.709], ["O", 0.8571, 0.4804, 0.7046], ["O", 0.5486, 0.1812, 0.9732], ["O", 0.2783, 0.5093, 0.6225], ["Si", 0.2978, 0.2549, 0.5162], ["O", 0.1764, 0.9895, 0.5957], ["Si", 0.6335, 0.1158, 0.9386], ["O", 0.8358, 0.6435, 0.6275], ["Zr", 0.3455, 0.6831, 0.9182], ["O", 0.015, 0.3839, 0.606], ["Si", 0.5402, 0.4664, 0.5089], ["Zr", 0.8724, 0.2083, 0.5993], ["Zr", 0.2521, 0.5926, 0.6748], ["O", 0.9371, 0.7207, 0.8793], ["O", 0.9416, 0.3533, 0.8602], ["O", 0.4706, 0.3428, 0.9094], ["O", 0.4144, 0.5886, 0.8725], ["Si", 0.7519, 0.3804, 0.6861], ["O", 0.4734, 0.5826, 0.5299], ["O", 0.7164, 0.0876, 0.5925], ["O", 0.4448, 0.7604, 0.9628], ["Zr", 0.2439, 0.956, 0.8786], ["O", 0.5297, 0.3385, 0.5336], ["O", 0.7482, 0.0496, 0.9601], ["O", 0.2567, 0.8284, 0.7448], ["Si", 0.0096, 0.5291, 0.5053], ["O", 0.9777, 0.9444, 0.4643], ["O", 0.1484, 0.309, 0.8976], ["O", 0.3137, 0.1206, 0.8681], ["O", 0.6236, 0.1207, 0.4413], ["Si", 0.0033, 0.2847, 0.902], ["O", 0.7507, 0.3615, 0.806]]}, "structure_after_r2scan": {"lattice_angstrom": [[10.88, 0.0, 0.0], [0.0, 10.88, 0.0], [0.0, 0.0, 32.287]], "sites_fractional": [["Si", 0.0241, 0.0115, 0.4213], ["Si", 0.2273, 0.2201, 0.4205], ["Si", 0.0371, 0.5123, 0.4172], ["Si", 0.243, 0.724, 0.4213], ["Si", 0.5206, 0.0179, 0.4234], ["Si", 0.7274, 0.2249, 0.4262], ["Si", 0.5227, 0.5118, 0.4168], ["Si", 0.7212, 0.7244, 0.4179], ["Si", 0.1315, 0.3661, 0.3768], ["Si", 0.3789, 0.1223, 0.3807], ["Si", 0.1339, 0.8722, 0.3807], ["Si", 0.3794, 0.6212, 0.3777], ["Si", 0.6311, 0.3658, 0.3797], ["Si", 0.8736, 0.1206, 0.3833], ["Si", 0.6228, 0.8756, 0.3791], ["Si", 0.8781, 0.6197, 0.3816], ["Si", 0.9949, 0.2461, 0.3377], ["Si", 0.2533, 0.9989, 0.3374], ["Si", 0.0008, 0.7495, 0.3385], ["Si", 0.2518, 0.4982, 0.336], ["Si", 0.4991, 0.2494, 0.3373], ["Si", 0.7507, 0.0002, 0.3378], ["Si", 0.4992, 0.7519, 0.3363], ["Si", 0.7531, 0.4975, 0.3377], ["Si", 0.125, 0.125, 0.2948], ["Si", 0.375, 0.375, 0.2948], ["Si", 0.125, 0.625, 0.2948], ["Si", 0.375, 0.875, 0.2948], ["Si", 0.625, 0.125, 0.2948], ["Si", 0.875, 0.375, 0.2948], ["Si", 0.625, 0.625, 0.2948], ["Si", 0.875, 0.875, 0.2948], ["Si", 0.0, 0.0, 0.2527], ["Si", 0.25, 0.25, 0.2527], ["Si", 0.0, 0.5, 0.2527], ["Si", 0.25, 0.75, 0.2527], ["Si", 0.5, 0.0, 0.2527], ["Si", 0.75, 0.25, 0.2527], ["Si", 0.5, 0.5, 0.2527], ["Si", 0.75, 0.75, 0.2527], ["Si", 0.125, 0.375, 0.2106], ["Si", 0.375, 0.125, 0.2106], ["Si", 0.125, 0.875, 0.2106], ["Si", 0.375, 0.625, 0.2106], ["Si", 0.625, 0.375, 0.2106], ["Si", 0.875, 0.125, 0.2106], ["Si", 0.625, 0.875, 0.2106], ["Si", 0.875, 0.625, 0.2106], ["Si", 0.0, 0.25, 0.1685], ["Si", 0.25, 0.0, 0.1685], ["Si", 0.0, 0.75, 0.1685], ["Si", 0.25, 0.5, 0.1685], ["Si", 0.5, 0.25, 0.1685], ["Si", 0.75, 0.0, 0.1685], ["Si", 0.5, 0.75, 0.1685], ["Si", 0.75, 0.5, 0.1685], ["Si", 0.125, 0.125, 0.1264], ["Si", 0.375, 0.375, 0.1264], ["Si", 0.125, 0.625, 0.1264], ["Si", 0.375, 0.875, 0.1264], ["Si", 0.625, 0.125, 0.1264], ["Si", 0.875, 0.375, 0.1264], ["Si", 0.625, 0.625, 0.1264], ["Si", 0.875, 0.875, 0.1264], ["Si", 0.0012, 0.0042, 0.0834], ["Si", 0.2441, 0.2531, 0.0832], ["Si", 0.9982, 0.502, 0.0817], ["Si", 0.2459, 0.7549, 0.0831], ["Si", 0.4947, 0.0024, 0.0833], ["Si", 0.7512, 0.2503, 0.0846], ["Si", 0.4975, 0.5021, 0.088], ["Si", 0.7496, 0.7485, 0.0829], ["Si", 0.1287, 0.3858, 0.038], ["Si", 0.3575, 0.1177, 0.0408], ["Si", 0.1231, 0.8813, 0.0383], ["Si", 0.3774, 0.6253, 0.046], ["Si", 0.6162, 0.3745, 0.0474], ["Si", 0.8821, 0.1376, 0.0407], ["Si", 0.6255, 0.882, 0.042], ["Si", 0.8665, 0.6162, 0.0371], ["Si", 0.0184, 0.2506, 0.995], ["Si", 0.2147, 0.0293, 0.9907], ["Si", 0.9718, 0.7731, 0.0014], ["Si", 0.2892, 0.4856, 0.9993], ["Si", 0.4741, 0.2648, 0.0086], ["Si", 0.778, 0.987, 0.0037], ["Si", 0.5172, 0.7321, 0.0054], ["Si", 0.701, 0.5103, 0.9998], ["O", 0.2909, 0.7428, 0.4703], ["O", 0.6902, 0.2376, 0.9091], ["Si", 0.4074, 0.5494, 0.8285], ["Zr", 0.9477, 0.52, 0.6421], ["O", 0.9247, 0.7738, 0.5598], ["O", 0.7089, 0.8403, 0.5971], ["O", 0.5379, 0.9818, 0.5531], ["O", 0.9031, 0.4359, 0.5274], ["Zr", 0.1372, 0.8419, 0.6298], ["O", 0.2731, 0.5577, 0.955], ["O", 0.6054, 0.4398, 0.6845], ["O", 0.682, 0.4627, 0.8789], ["O", 0.1841, 0.7602, 0.8967], ["O", 0.385, 0.0537, 0.7637], ["O", 0.6809, 0.4846, 0.506], ["O", 0.7436, 0.279, 0.551], ["O", 0.6323, 0.8221, 0.8783], ["O", 0.1875, 0.9969, 0.5162], ["O", 0.9284, 0.21, 0.7962], ["O", 0.39, 0.1425, 0.5271], ["Si", 0.6833, 0.5003, 0.8313], ["O", 0.1142, 0.141, 0.9812], ["Si", 0.844, 0.7762, 0.6007], ["O", 0.3344, 0.4189, 0.8322], ["Si", 0.6309, 0.3748, 0.915], ["O", 0.9654, 0.4422, 0.777], ["O", 0.5192, 0.3379, 0.7505], ["O", 0.7788, 0.2895, 0.4694], ["O", 0.2602, 0.8806, 0.8236], ["O", 0.4736, 0.4555, 0.4612], ["O", 0.8292, 0.9371, 0.6986], ["O", 0.554, 0.0356, 0.9122], ["Zr", 0.656, 0.2373, 0.7666], ["Zr", 0.2461, 0.0103, 0.7271], ["O", 0.9724, 0.9712, 0.774], ["O", 0.6172, 0.6302, 0.9889], ["O", 0.0454, 0.9367, 0.9033], ["O", 0.9766, 0.112, 0.5609], ["O", 0.8449, 0.969, 0.8571], ["O", 0.8705, 0.8777, 0.9885], ["O", 0.4015, 0.8684, 0.8883], ["O", 0.448, 0.9593, 0.4635], ["O", 0.0721, 0.509, 0.7006], ["O", 0.3123, 0.7903, 0.5519], ["Zr", 0.2924, 0.6381, 0.522], ["Si", 0.3561, 0.1948, 0.6486], ["O", 0.1212, 0.1212, 0.4333], ["O", 0.6192, 0.0626, 0.7657], ["Si", 0.0416, 0.7822, 0.9092], ["O", 0.3385, 0.6499, 0.7987], ["O", 0.2994, 0.3904, 0.5353], ["Si", 0.9317, 0.9786, 0.6659], ["O", 0.5477, 0.5167, 0.812], ["O", 0.751, 0.2698, 0.7174], ["Zr", 0.3241, 0.3112, 0.882], ["Zr", 0.8756, 0.8422, 0.7485], ["O", 0.1391, 0.1295, 0.7592], ["Si", 0.5018, 0.988, 0.7859], ["O", 0.075, 0.9464, 0.6814], ["O", 0.3167, 0.0709, 0.6733], ["Zr", 0.8858, 0.8298, 0.4988], ["O", 0.409, 0.2889, 0.6829], ["Si", 0.9081, 0.3513, 0.8126], ["O", 0.5254, 0.0095, 0.8351], ["O", 0.9135, 0.1131, 0.647], ["O", 0.1387, 0.6185, 0.4273], ["O", 0.9542, 0.6582, 0.4891], ["Si", 0.9642, 0.0318, 0.8745], ["Si", 0.6828, 0.9561, 0.5664], ["O", 0.9684, 0.3234, 0.9521], ["Si", 0.4733, 0.4012, 0.7064], ["O", 0.3799, 0.3676, 0.9883], ["O", 0.7666, 0.9474, 0.5266], ["Si", 0.1196, 0.0711, 0.5537], ["O", 0.173, 0.2128, 0.5443], ["O", 0.466, 0.1842, 0.6141], ["Zr", 0.1878, 0.3835, 0.5862], ["Si", 0.7762, 0.3712, 0.512], ["O", 0.9486, 0.6713, 0.7447], ["Si", 0.963, 0.5279, 0.7355], ["O", 0.6191, 0.6199, 0.4296], ["O", 0.7526, 0.8341, 0.7892], ["O", 0.4739, 0.8414, 0.7818], ["O", 0.1225, 0.5451, 0.535], ["O", 0.0725, 0.0638, 0.839], ["O", 0.0742, 0.658, 0.6367], ["Si", 0.3284, 0.7981, 0.7887], ["O", 0.8006, 0.36, 0.6406], ["O", 0.0257, 0.7327, 0.9558], ["Zr", 0.7842, 0.7879, 0.8483], ["O", 0.6929, 0.4322, 0.9564], ["O", 0.9519, 0.159, 0.8983], ["Si", 0.0312, 0.0966, 0.7909], ["O", 0.2742, 0.7686, 0.6595], ["O", 0.239, 0.2547, 0.6253], ["O", 0.7732, 0.6111, 0.8243], ["O", 0.7519, 0.7903, 0.4611], ["O", 0.9309, 0.8695, 0.6299], ["O", 0.2563, 0.9836, 0.9451], ["Zr", 0.3652, 0.9442, 0.5176], ["Si", 0.5328, 0.9315, 0.8782], ["Zr", 0.5543, 0.1837, 0.562], ["O", 0.2775, 0.2656, 0.4661], ["O", 0.0258, 0.4461, 0.4627], ["O", 0.3798, 0.5159, 0.7064], ["O", 0.8452, 0.4894, 0.7033], ["O", 0.549, 0.1939, 0.972], ["O", 0.2679, 0.5115, 0.6205], ["Si", 0.2936, 0.254, 0.515], ["O", 0.1612, 0.9912, 0.5941], ["Si", 0.6356, 0.1287, 0.9382], ["O", 0.8292, 0.6427, 0.6228], ["Zr", 0.3437, 0.6956, 0.9205], ["O", 0.0074, 0.3828, 0.6047], ["Si", 0.5323, 0.4673, 0.5077], ["Zr", 0.8672, 0.2123, 0.5971], ["Zr", 0.2414, 0.5942, 0.6729], ["O", 0.9381, 0.7337, 0.8787], ["O", 0.9466, 0.3685, 0.8607], ["O", 0.4837, 0.3596, 0.9087], ["O", 0.42, 0.6049, 0.8748], ["Si", 0.7428, 0.3846, 0.6856], ["O", 0.4637, 0.5832, 0.5286], ["O", 0.7103, 0.0882, 0.5907], ["O", 0.4424, 0.7738, 0.9644], ["Zr", 0.2447, 0.9695, 0.8798], ["O", 0.5197, 0.3378, 0.5318], ["O", 0.7433, 0.0514, 0.9595], ["O", 0.2567, 0.8316, 0.7453], ["Si", 0.0013, 0.5278, 0.5045], ["O", 0.979, 0.9455, 0.4635], ["O", 0.1495, 0.3229, 0.8997], ["O", 0.315, 0.1363, 0.8703], ["O", 0.622, 0.122, 0.44], ["Si", 0.0044, 0.2976, 0.9033], ["O", 0.7524, 0.3708, 0.808]]}, "definitions": "The barrier for holes is the channel's valence edge less the insulator's, and that for electrons is the insulator's conduction edge less the channel's. By our own rule, the glass's valence edge passes over one filled level for every 20 anions, which in oxides usually puts it 0.2 to 0.7 eV under the highest, and with nitrogen can put it further. Its conduction edge passes over up to as many empty levels that are spread over fewer than ten atoms.", "run_times": ["r²SCAN and HSE06 on the channel's crystal in our DFT code (8 atoms): 26 s on 16 vCPUs (Intel Xeon).", "melt, quench and vibrations of the glass with PET-MAD, 6 runs (105 atoms): 914 to 1,838 s each on 4 vCPUs (AMD EPYC, Intel Xeon).", "r²SCAN relaxation of the glass in our DFT code, 6 runs (105 atoms): 167 to 313 s each on 16 vCPUs (AMD EPYC).", "levels of the glass in our DFT code, once with HSE06 and twice with dielectric-dependent PBE0, 6 runs (105 atoms): 193 to 270 s each on 16 vCPUs (AMD EPYC).", "melt and quench of the insulator on the channel with PET-MAD, 10 runs (224 atoms): 1,053 to 1,274 s each on 16 vCPUs (AMD EPYC).", "r²SCAN relaxation of the stack in our DFT code, 10 runs (224 atoms): 107 to 397 s each on 16 vCPUs (AMD EPYC, Intel Xeon)."]}